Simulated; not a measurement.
{"formula": "Li4MgPt2Zn", "space_group": "P-4m2", "property": "Bader charges", "method": {"name": "r²SCAN, with Bader's analysis of the density", "program": "our DFT code", "known_error": "In our tests on over 100 crystals, our DFT code's and VASP's mean charges of an element differed by 0.01 e in the median, and by about 0.3 e at most, in perchlorates, where our DFT code's match a calculation with all the electrons."}, "notes": ["A Bader charge is not an oxidation state: in a salt it's usually smaller, and in an alloy it also counts how the atoms share the space.", "Our own script averages the atoms' charges, and gives any maximum of the density on a bond between two like atoms of a non-metal or metalloid to those atoms.", "Electrons between the atoms, as in an electride, count as an atom's unless the density has a maximum there.", "The values leave out spin–orbit coupling."], "structure": {"cell": {"a": 4.282, "c": 6.262}, "sites": [["Li", "1a", 0, 0, 0], ["Li", "1c", 0.5, 0.5, 0.5], ["Li", "2g", 0, 0.5, 0.2706], ["Mg", "1b", 0.5, 0.5, 0], ["Pt", "2g", 0, 0.5, 0.7377], ["Zn", "1d", 0, 0, 0.5]], "relaxed_in": "r²SCAN", "starting_structure": "a calculated one from the Open Quantum Materials Database"}, "values": {"mean_charges_e": {"Li": 0.85, "Mg": 1.45, "Pt": -2.43, "Zn": 0.03}, "mean_basin_volumes_Å3": {"Li": 3.4, "Mg": 7.1, "Pt": 38.8, "Zn": 16.5}}, "ground_state": {"method": "r²SCAN", "program": "our DFT code", "energy_above_hull_meV_per_atom": 5, "magnetic_order": "none"}, "run_times": {"this_property": ["Our DFT code, r²SCAN single point with Bader charges (8 atoms, 720 k-points): 37 s on 4 vCPUs (Intel Xeon)."]}}